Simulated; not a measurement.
{"reaction": "[Si(C₃H₂O₄)(OH)₄]²⁻ + C₃H₄O₄ ⇌ [Si(C₃H₂O₄)₂(OH)₂]²⁻ + 2 H₂O", "what": "Exchange of hydroxide, oxide or water for C₃H₄O₄, to give Si(IV) with 2 × malonate, at a net charge of −2", "ligand": {"name": "malonate", "as_a_neutral_molecule": "C₃H₄O₄", "SMILES_without_its_movable_protons,_and_with_its_donors_numbered": "[O-:1]C(=[O:2])CC([O-:3])=[O:4]"}, "about": "An equilibrium in water at 25 °C and infinite dilution, of the sort that decides what wet etches, cleans and polishes dissolve and keep in solution. A complex here has one central atom, and is given in its lowest form found, with whatever number of bound waters that has. Ions and ligands are crossed to fill series, so many of these species would really precipitate, polymerise or react further, or form too slowly to be seen, and none of that is considered.", "series": ["Exchange of hydroxide, oxide or water for C₃H₄O₄, to give M(IV) with 2 × malonate, at a net charge of −2", "Exchange of hydroxide, oxide or water for L, with a charge of 0, to give Si(IV) with 2 × L, at a net charge of −2", "Exchange of hydroxide, oxide or water for C₃H₄O₄, to give Si(IV) with n × malonate, at a net charge of −2", "Exchange of hydroxide, oxide or water for C₃H₄O₄, to give Si(IV) with 2 × malonate, at a net charge of q"], "method": {"solvent": "There are two models of the water, both inside a continuum. The fuller one gives each solute 12 explicit outer waters, beyond any that are bound to its centre. The other has no outer waters. The continuum has no hydrogen bonds, and hydrates small or highly charged ions too weakly, so without outer waters a reaction that neutralises charge is often too favourable by many powers of ten.", "structures": "The learned potential OrbMol-v2, with a cheap continuum and corrections from DFT, searched the number of bound waters, the donors, the protons' places, the shape and the conformation. The lowest forms were then relaxed in B3LYP-D4 by PySCF, in C-PCM water with SMD's radii, with def2-SVP on H to F, def2-TZVP on heavier atoms (less the main groups' f functions), and diffuse functions on N, chalcogens and halogens. They were ranked by their free energy in ωB97M-V, the main method, less 8 kJ/mol for each bound water, which is our estimate of its gain from outer waters. The lowest was given outer waters, as were any close second and any likely form with one or two more bound waters, which may last only among outer ones. The lowest of those was then taken, by that method and the potential's vibrations, or by DFT's own where those were in doubt. It's used in every method. The model with no outer waters uses the form from which that cluster was begun, which needn't be its own lowest. Except under its clusters, a species is described below as it is with no outer waters.", "outer_waters": "The learned potential searched about 250 arrangements of the outer waters on that form, and B3LYP-D4 relaxed the whole of the likeliest cluster in which the solute keeps its protons and ligands. Its vibrations are from one-sided differences of DFT's forces, less the potential's estimate of their anharmonic error. A solute X has the chemical potential of X(H₂O)₁₂, less that of (H₂O)₁₂ at a twelfth of the liquid's concentration. One minimum so stands for the liquid's many arrangements. Bound waters may come off as it relaxes, which leaves more than 12 outer ones, and those further ones are subtracted at water's own chemical potential. The solute's conformation isn't searched again among the waters, so it may keep an inner hydrogen bond that they would really open. A free ligand, or an ion with only water's ligands, usually has the mean of two or three independent searches. Any CCSD(T) value with outer waters is ωB97M-V's, plus what CCSD(T) changes in the reaction without them, in which each proton is for this counted as H₃O⁺ less H₂O. There is none if a species has another form among the waters.", "free_energies": "All methods share the terms for nuclear motion: a rigid rotor with B3LYP-D4's unscaled harmonic vibrations, from differences of its forces, with Grimme's free-rotor entropy for modes under about 100 cm⁻¹. Small imaginary wavenumbers, which waters' nearly free turns often give, count as real. The terms include the spin's multiplicity and the symmetry number, which for a complex and its clusters is that of its donors on the nearest ideal polyhedron, halved if it's chiral and its ligand isn't. A linear complex has the whole molecule's, if that is larger. Other forms, conformers and orbital degeneracy aren't counted. Solutes are at 1 mol/L, and water is the pure liquid.", "open_forms": "Where one of the free ligand's lowest forms was closed by a hydrogen bond from an acidic OH, its open conformers were searched too, and the lowest was also given outer waters, unless it lay far higher.", "energies": "Final energies are single points by PySCF, in the def2-TZVPD basis with density fitting, in SMD's continuum of water at 25 °C, with SMD18's radii for Br and I and at least 2 Å for each metal. Elements past Kr have def2's scalar-relativistic core potentials, and there is no other relativity, no spin–orbit coupling and no counterpoise correction. The second continuum is C-PCM, with 1.2 times the van der Waals radii (1.32 Å for H, and at least 2.4 Å for metals) and no surface tensions. The values in a vacuum are on the same structures. There most ions with two or more negative charges don't bind their last electrons, which only the basis holds in. CCSD(T) is a composite estimate of its basis limit in a vacuum, with ωB97M-V's solvation energy added: Hartree–Fock in quadruple zeta, MP2's correlation extrapolated from triple and quadruple zeta (both by PySCF), and Psi4's DLPNO-CCSD(T) less its local MP2 in triple zeta, with its normal cut-offs, but for a tight one on pairs and looser ones on triples. The bases are jun-cc-pV(n+d)Z for H, B to F and Al to Cl, cc-pwCVnZ for the d block, and aug-cc-pwCVnZ less its highest diffuse shell for the heavier p block, with core potentials from Cu on. The d block's outer cores and the heavier p block's d shells are correlated, and other cores are frozen. On 14 small reactions of ours, the local approximation was 0.014 eV (0.6% of their mean size) from canonical CCSD(T) on average, and at most 0.04 eV (3%), and bound every complex a little too weakly.", "water": "With outer waters, a water molecule's chemical potential is the step from (H₂O)₁₂ to (H₂O)₁₃, by the means of about 16 searches of each. Without them, it's that of one molecule in the continuum, at 55.34 mol/L.", "properties": "Charges, spins and Wiberg's bond orders are of ωB97M-V's orbitals in SMD, in intrinsic atomic orbitals that are built on the free atoms' Hartree–Fock orbitals. The frontier levels are that calculation's too, where the lowest empty one is often a diffuse state, and the dipole is about the centre of mass.", "tests": "Of 464 species that were searched again with twice the starts, 13 came out over 14 kJ/mol lower with outer waters, which is 2.5 powers of ten in a constant, and 13 as much higher. The largest fall was 25 kJ/mol. Of 925 searches of outer waters on ions that had several, 1 ended over 25 kJ/mol above their middle one, or the lower of two. Such a stray is left out, but wouldn't be noticed in a complex with a ligand, which nearly always has only one. In 189 reactions with no outer waters, ωB97M-V/def2-QZVPPD was 2.9 kJ/mol from the main method on average (4.2% of their free energies' mean size). In 189 reactions with no outer waters, ωB97M-V by Psi4 was 0.9 kJ/mol from the main method on average (1.3% of their free energies' mean size).", "runs": "The runs below include those on rival forms, whose warnings needn't apply to the forms that are used."}, "doubts": ["Some of these results are doubtful; see the notes after them."], "results": [{"model": "with 12 outer waters", "equation": "[Si(C₃H₂O₄)(OH)₄]²⁻ + C₃H₄O₄ ⇌ [Si(C₃H₂O₄)₂(OH)₂]²⁻ + 2 H₂O", "known_error": "We found too few measured constants of this sort to check it. As a rough guide, this is the check of our binding constants. Against 553 binding constants that were measured, or follow from measured constants, ωB97M-V's values with 12 outer waters were 2.5 powers of ten off on average (50% of their mean size), with a mean error of +1.8.", "scatter": "Independent searches of one solute's outer waters scatter by about 6 kJ/mol, which here is a standard deviation of about 1.5 in the value.", "log₁₀ K of exchange": {"ωB97M-V": 7.8, "PBE0-D3(BJ)": 6.6, "r²SCAN-D4": 5.9, "CCSD(T)": 7.2}, "agreement": "The 4 methods agree in sign, and span 1.9, or 24% of ωB97M-V's value. They share the structures and the model of the water, whose errors aren't in that spread."}, {"model": "with no outer waters", "equation": "[Si(C₃H₂O₄)(OH)₄]²⁻ + C₃H₄O₄ ⇌ [Si(C₃H₂O₄)₂(OH)₂]²⁻ + 2 H₂O", "known_error": "We found too few measured constants of this sort to check it. As a rough guide, this is the check of our binding constants. Against 553 binding constants that were measured, or follow from measured constants, ωB97M-V's values with no outer waters were 9.3 powers of ten off on average (185% of their mean size), with a mean error of +9.3.", "log₁₀ K of exchange": {"ωB97M-V": 6.6, "PBE0-D3(BJ)": 6.2, "r²SCAN-D4": 5.7, "LC-ωPBE-D3(BJ)": 8.0, "CCSD(T)": 6.0}, "agreement": "The 5 methods agree in sign, and span 2.3, or 35% of ωB97M-V's value. They share the structures and the model of the water, whose errors aren't in that spread.", "in_another_continuum": {"ωB97M-V in C-PCM": 7.1}}], "free_energy's_parts_kJ_per_mol": {"ωB97M-V energy in a vacuum": -85.1, "ωB97M-V SMD solvation": 56.5, "B3LYP-D4 nuclear motion, with spin and symmetry": -9.3, "total with no outer waters": -37.8, "ωB97M-V change to the model with outer waters": -6.8, "total with 12 outer waters": -44.7}, "species": [{"species": "[Si(C₃H₂O₄)(OH)₄]²⁻", "spin": "singlet", "coordination_number": 5, "shape": "trigonal bipyramidal", "opposite_each_other": ["OH and carboxyl O of C₃H₂O₄"], "bonds_to_the_centre": [{"donor": "carboxyl O of C₃H₂O₄", "B3LYP-D4_lengths_Å": [2.042], "ωB97M-V_bond_orders": [0.33]}, {"donor": "OH", "B3LYP-D4_lengths_Å": [1.664, 1.666, 1.677, 1.719], "ωB97M-V_bond_orders": [0.72, 0.72, 0.68, 0.61]}], "ωB97M-V_charges_e": {"Si": 1.87, "C₃H₂O₄": -1.61, "OH, on average": -0.56}, "most_positive_proton": {"on": "O", "ωB97M-V_charge_e": 0.402, "B3LYP-D4_bond_length_Å": 0.968}, "ωB97M-V_levels_eV": {"highest filled": -9.514, "lowest empty": 0.88}, "ωB97M-V_dipole_D": 7.03, "ωB97M-V_SMD_solvation_energy_kJ_per_mol": -791.7, "CCSD_T1_diagnostic": 0.0156, "B3LYP-D4_zero_point_energy_kJ_per_mol": 295.2, "symmetry_number": 3, "searched": {"relaxations by the learned potential": 660, "constitutions ranked by DFT": 34, "forms that DFT began to relax": 11}, "other_forms": [{"form": "[SiO(C₃H₂O₄)(OH)₂]²⁻", "spin": "singlet", "shape": "tetrahedral", "donors": {"carboxyl O of C₃H₂O₄": 1, "OH": 2, "O": 1}, "free_energy_above_it_with_no_outer_waters_kJ_per_mol": {"ωB97M-V": 27.2, "PBE0-D3(BJ)": 22.7, "r²SCAN-D4": 28.0, "LC-ωPBE-D3(BJ)": 23.0}}], "its_clusters_with_outer_waters": [{"hydrogen_bonds_given_to_the_outer_waters": 2, "hydrogen_bonds_taken_from_them": 8, "ωB97M-V_charge_on_them_e": -0.44, "B3LYP-D4_bonds_to_the_centre_Å": {"carboxyl O of C₃H₂O₄": [1.96], "OH": [1.67, 1.674, 1.683, 1.717]}, "ωB97M-V_chemical_potential_less_that_with_no_outer_waters_kJ_per_mol": -3.0}]}, {"species": "C₃H₄O₄", "spin": "singlet", "the_ligands'_movable_protons_are_on": {"carboxyl O": 2}, "most_positive_proton": {"on": "O", "ωB97M-V_charge_e": 0.434, "B3LYP-D4_bond_length_Å": 0.977}, "ωB97M-V_most_negative_donor's_charge_e": -0.59, "ωB97M-V_levels_eV": {"highest filled": -10.992, "lowest empty": 0.852}, "ωB97M-V_dipole_D": 4.01, "ωB97M-V_SMD_solvation_energy_kJ_per_mol": -56.5, "CCSD_T1_diagnostic": 0.0157, "B3LYP-D4_zero_point_energy_kJ_per_mol": 200.4, "symmetry_number": 1, "searched": {"relaxations by the learned potential": 352, "constitutions ranked by DFT": 2, "forms that DFT began to relax": 8}, "other_forms": [{"form": "C₃H₄O₄", "spin": "singlet", "the_ligands'_movable_protons_are_on": {"carboxyl O": 2}, "conformation": "closed by a hydrogen bond from an acidic OH to another of its oxygens", "free_energy_above_it_with_no_outer_waters_kJ_per_mol": {"ωB97M-V": -3.6, "PBE0-D3(BJ)": -7.9, "r²SCAN-D4": -8.0, "LC-ωPBE-D3(BJ)": -5.3}}], "forms_compared_with_outer_waters": {"about": "Each is from its own search, and as DFT left it. Their free energies are by ωB97M-V and the learned potential's vibrations, and are unsure by about 10 kJ/mol. ", "forms": [{"form": "C₃H₄O₄", "spin": "singlet", "the_ligands'_movable_protons_are_on": {"carboxyl O": 2}, "free_energy_kJ_per_mol": 0}, {"form": "C₃H₄O₄", "spin": "singlet", "the_ligands'_movable_protons_are_on": {"carboxyl O": 2}, "conformation": "closed by a hydrogen bond from an acidic OH to another of its oxygens", "free_energy_kJ_per_mol": 7}]}, "its_clusters_with_outer_waters": [{"hydrogen_bonds_given_to_the_outer_waters": 2, "hydrogen_bonds_taken_from_them": 4, "ωB97M-V_charge_on_them_e": 0.11, "ωB97M-V_chemical_potential_less_that_with_no_outer_waters_kJ_per_mol": 4.6}, {"hydrogen_bonds_given_to_the_outer_waters": 2, "hydrogen_bonds_taken_from_them": 5, "ωB97M-V_charge_on_them_e": 0.05, "ωB97M-V_chemical_potential_less_that_with_no_outer_waters_kJ_per_mol": -3.6}, {"hydrogen_bonds_given_to_the_outer_waters": 2, "hydrogen_bonds_taken_from_them": 3, "ωB97M-V_charge_on_them_e": 0.13, "ωB97M-V_chemical_potential_less_that_with_no_outer_waters_kJ_per_mol": 4.9}]}, {"species": "[Si(C₃H₂O₄)₂(OH)₂]²⁻", "spin": "singlet", "coordination_number": 6, "shape": "octahedral", "opposite_each_other": ["OH and carboxyl O of C₃H₂O₄", "OH and carboxyl O of C₃H₂O₄", "carboxyl O of C₃H₂O₄ and carboxyl O of C₃H₂O₄"], "bonds_to_the_centre": [{"donor": "carboxyl O of C₃H₂O₄", "B3LYP-D4_lengths_Å": [1.819, 1.823, 1.823, 1.844], "ωB97M-V_bond_orders": [0.47, 0.46, 0.46, 0.45]}, {"donor": "OH", "B3LYP-D4_lengths_Å": [1.718, 1.723], "ωB97M-V_bond_orders": [0.61, 0.61]}], "ωB97M-V_charges_e": {"Si": 1.81, "C₃H₂O₄, on average": -1.34, "OH, on average": -0.57}, "most_positive_proton": {"on": "O", "ωB97M-V_charge_e": 0.39, "B3LYP-D4_bond_length_Å": 0.966}, "ωB97M-V_levels_eV": {"highest filled": -9.946, "lowest empty": 0.878}, "ωB97M-V_dipole_D": 5.93, "ωB97M-V_SMD_solvation_energy_kJ_per_mol": -730.1, "CCSD_T1_diagnostic": 0.0164, "B3LYP-D4_zero_point_energy_kJ_per_mol": 368.4, "symmetry_number": 1.0, "searched": {"relaxations by the learned potential": 308, "constitutions ranked by DFT": 26, "forms that DFT began to relax": 9}, "other_forms": [{"form": "[Si(C₃H₂O₄)₂(OH)₂]²⁻", "spin": "singlet", "shape": "trigonal bipyramidal", "donors": {"carboxyl O of C₃H₂O₄": 3, "OH": 2}, "free_energy_above_it_with_no_outer_waters_kJ_per_mol": {"ωB97M-V": 10.5, "PBE0-D3(BJ)": 3.7, "r²SCAN-D4": 4.6, "LC-ωPBE-D3(BJ)": 12.4}}, {"form": "[Si(C₃H₂O₄)(C₃H₃O₄)(OH)₃]²⁻", "spin": "singlet", "shape": "trigonal bipyramidal", "donors": {"carboxyl O of C₃H₂O₄": 1, "carboxyl O of C₃H₃O₄": 1, "OH": 3}, "the_ligands'_movable_protons_are_on": {"carboxyl O": 1}, "free_energy_above_it_with_no_outer_waters_kJ_per_mol": {"ωB97M-V": 20.9, "PBE0-D3(BJ)": 11.1, "r²SCAN-D4": 8.9, "LC-ωPBE-D3(BJ)": 25.0}}], "B3LYP-D4_harmonic_wavenumbers_cm⁻¹": "48 56 60 89 104 116 133 193 224 231 264 270 284 313 343 351 375 378 395 411 432 448 463 469 491 547 558 645 646 686 699 743 750 811 817 919 935 965 966 968 982 992 999 1175 1183 1298 1300 1345 1362 1367 1371 1407 1445 1646 1650 1672 1696 3058 3062 3155 3160 3835 3838", "B3LYP-D4_atoms_Å": "Si 0.000 0.000 0.000; O -1.824 -0.167 -0.215; C -2.777 0.641 0.127; O -3.959 0.399 -0.134; C -2.395 1.920 0.844; C -1.236 1.794 1.814; O -0.270 0.988 1.509; O -1.222 2.461 2.853; H -2.076 2.634 0.065; H -3.267 2.345 1.352; O 0.130 -1.088 -1.457; C -0.275 -2.302 -1.655; O -0.119 -2.868 -2.741; C -0.975 -3.019 -0.518; C -0.518 -2.655 0.880; O -0.114 -1.444 1.100; O -0.553 -3.499 1.781; H -2.043 -2.744 -0.582; H -0.907 -4.103 -0.662; O 0.056 1.400 -1.002; O 1.694 -0.020 0.284; H -0.497 1.344 -1.792; H 2.135 0.671 -0.227", "forms_compared_with_outer_waters": {"about": "Each is from its own search, and as DFT left it. Their free energies are by ωB97M-V and the learned potential's vibrations, and are unsure by about 10 kJ/mol. ", "forms": [{"form": "[Si(C₃H₂O₄)₂(OH)₂]²⁻", "spin": "singlet", "shape": "octahedral", "donors": {"carboxyl O of C₃H₂O₄": 4, "OH": 2}, "free_energy_kJ_per_mol": 0}, {"form": "[Si(C₃H₂O₄)₂(OH)₂]²⁻", "spin": "singlet", "shape": "trigonal bipyramidal", "donors": {"carboxyl O of C₃H₂O₄": 3, "OH": 2}, "free_energy_kJ_per_mol": 15}, {"form": "[Si(C₃H₂O₄)(C₃H₃O₄)(OH)₃]²⁻", "spin": "singlet", "shape": "trigonal bipyramidal", "donors": {"carboxyl O of C₃H₂O₄": 1, "carboxyl O of C₃H₃O₄": 1, "OH": 3}, "the_ligands'_movable_protons_are_on": {"carboxyl O": 1}, "free_energy_kJ_per_mol": 35}]}, "its_clusters_with_outer_waters": [{"hydrogen_bonds_given_to_the_outer_waters": 1, "hydrogen_bonds_taken_from_them": 9, "ωB97M-V_charge_on_them_e": -0.54, "B3LYP-D4_bonds_to_the_centre_Å": {"carboxyl O of C₃H₂O₄": [1.808, 1.813, 1.815, 1.831], "OH": [1.705, 1.734]}, "ωB97M-V_chemical_potential_less_that_with_no_outer_waters_kJ_per_mol": -25.9}], "the_first_cluster's_B3LYP-D4_atoms_Å": "Si 0.000 0.000 0.000; O -1.822 -0.130 0.129; C -2.684 0.773 0.458; O -3.899 0.591 0.300; C -2.188 2.091 1.013; C -0.863 2.048 1.737; O 0.024 1.197 1.355; O -0.626 2.834 2.668; H -2.047 2.759 0.145; H -2.957 2.543 1.649; O -0.105 -1.301 -1.261; C -0.549 -2.507 -1.208; O -0.639 -3.199 -2.235; C -0.986 -3.071 0.124; C -0.289 -2.492 1.335; O 0.077 -1.255 1.306; O -0.099 -3.191 2.339; H -2.059 -2.832 0.230; H -0.894 -4.163 0.121; O -0.099 1.210 -1.196; O 1.733 -0.049 0.018; H -0.725 1.020 -1.934; H 2.123 0.591 -0.594; O 1.368 -1.680 4.147; H 0.845 -2.258 3.539; H 1.950 -2.285 4.631; O 2.935 3.639 0.817; H 3.355 4.499 0.967; H 2.681 3.315 1.720; O -4.022 -0.742 -2.145; H -4.870 -0.527 -2.564; H -4.079 -0.352 -1.243; O 2.155 2.608 3.233; H 2.390 1.669 3.045; H 1.181 2.654 3.113; O -0.470 -1.546 -4.461; H -0.505 -2.189 -3.713; H -0.962 -1.970 -5.180; O -2.521 4.632 3.597; H -2.040 5.199 4.217; H -1.844 3.999 3.262; O 4.691 -1.998 2.000; H 4.130 -1.216 2.225; H 5.536 -1.626 1.705; O 2.920 -2.547 -0.173; H 2.466 -1.673 -0.158; H 3.590 -2.463 0.538; O 2.859 -0.001 2.526; H 2.293 -0.584 3.087; H 2.435 -0.009 1.631; O -1.832 0.597 -3.281; H -1.356 -0.130 -3.744; H -2.622 0.157 -2.895; O -1.614 -5.796 -2.196; H -1.266 -4.875 -2.210; H -1.675 -6.048 -3.130; O 0.634 3.812 -0.795; H 0.359 2.874 -0.938; H 1.430 3.754 -0.224"}], "notes_on_the_results": {"doubts": ["[Si(C₃H₂O₄)(OH)₄]²⁻: Other clusters with outer waters were dropped as DFT relaxed them (in 2 attempts, a ligand came off the centre), so any that lasted may be untypical."]}, "run_times": ["a search by a learned potential (OrbMol-v2, with a cheap continuum), with single points by B3LYP-D4 in C-PCM water in PySCF (21 atoms): 204 s on 16 vCPUs (Intel Xeon).", "relaxation of the likeliest forms by B3LYP-D4 in C-PCM water, in PySCF, 2 runs (18 atoms): 239 to 335 s each on 8 vCPUs (AMD EPYC).", "a search by a learned potential (OrbMol-v2, with a cheap continuum), with single points and forces by B3LYP-D4 in C-PCM water in PySCF, 3 runs (21 to 29 atoms): 211 to 727 s each on 16 vCPUs (AMD EPYC, Intel Xeon).", "a search by a learned potential (OrbMol-v2, with a cheap continuum), with single points by B3LYP-D4 in C-PCM water in PySCF, 2 runs (3 to 11 atoms): 18 to 197 s each on 8 vCPUs (AMD EPYC).", "relaxation of the likeliest forms by B3LYP-D4 in C-PCM water, in PySCF, 3 runs (3 to 11 atoms): 17 to 144 s each on 4 vCPUs (AMD EPYC).", "vibrations by B3LYP-D4 in C-PCM water, in PySCF, 3 runs (3 to 11 atoms): 5 to 209 s each on 4 vCPUs (AMD EPYC).", "def2-TZVPD single points in PySCF, in four functionals in SMD water, and in ωB97M-V also in C-PCM and a vacuum, 9 runs (3 to 18 atoms): 11 to 474 s each on 4 vCPUs (AMD EPYC, Intel Xeon).", "vibrations by B3LYP-D4 in C-PCM water, in PySCF, 5 runs (15 to 26 atoms): 210 to 1,911 s each on 16 vCPUs (AMD EPYC, Intel Xeon).", "a search for forms with more bound waters by a learned potential (OrbMol-v2, with a cheap continuum), with single points by B3LYP-D4 in C-PCM water in PySCF (21 atoms): 55 s on 8 vCPUs (Intel Xeon).", "a search of outer waters by a learned potential (OrbMol-v2, with a cheap continuum), 10 runs (47 to 62 atoms): 768 to 1,654 s each on 32 vCPUs (AMD EPYC, Intel Xeon).", "relaxation with outer waters by B3LYP-D4 in C-PCM water, in PySCF, 7 runs (47 to 54 atoms): 398 to 1,683 s each on 16 vCPUs (AMD EPYC, Intel Xeon).", "vibrations with outer waters by B3LYP-D4 in C-PCM water, in PySCF, 8 runs (47 to 59 atoms): 1,729 to 4,855 s each on 32 vCPUs (AMD EPYC).", "def2-TZVPD single points in PySCF, in three functionals in SMD water, 4 runs (54 to 62 atoms): 1,031 to 1,343 s each on 32 vCPUs (AMD EPYC, Intel Xeon).", "a search by a learned potential (OrbMol-v2, with a cheap continuum), with single points and forces by B3LYP-D4 in C-PCM water in PySCF (11 atoms): 156 s on 8 vCPUs (AMD EPYC).", "def2-TZVPD single points in PySCF, in three functionals in SMD water, 6 runs (47 atoms): 655 to 1,094 s each on 16 vCPUs (AMD EPYC, Intel Xeon).", "relaxation of the likeliest forms by B3LYP-D4 in C-PCM water, in PySCF (26 atoms): 836 s on 16 vCPUs (AMD EPYC).", "def2-TZVPD single points in PySCF, in four functionals in SMD water, and in ωB97M-V also in C-PCM and a vacuum, 4 runs (23 to 26 atoms): 601 to 948 s each on 8 vCPUs (AMD EPYC, Intel Xeon).", "relaxation with outer waters by B3LYP-D4 in C-PCM water, in PySCF, 3 runs (59 to 62 atoms): 912 to 1,201 s each on 32 vCPUs (AMD EPYC, Intel Xeon)."]}